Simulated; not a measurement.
{"formula": "Ba2ScGaO5", "space_group": "Imma", "property": "Seebeck coefficient against doping and temperature", "of": {"carriers": "electrons"}, "method": {"name": "Boltzmann equation at a constant relaxation time, on r²SCAN's bands with spin–orbit coupling", "program": "The DFT code and BoltzTraP2 26.3.1", "known_error": "In our only tests with gaps over 1 eV in r²SCAN, on three oxides and TiCoSb, whose gaps reach 2.2 eV, it fell short of all 14 measured coefficients, typically by a third."}, "notes": ["BoltzTraP2 interpolated the bands from 132 k-points that symmetry leaves distinct, and misses further points near the edges by about 1 meV.", "Each mass is that of one parabolic band with as many electrons and the same conductivity or Seebeck coefficient.", "The values without an axis are for grains of all orientations side by side.", "While one sign of carrier conducts, the coefficient depends on how the relaxation time changes with energy, and not on its length. The second set of values has scattering in proportion to the density of states, which in doped crystals missed measurements by more, nearly always falling short, and sometimes had the wrong sign.", "The highest power factor is sought among the dopings of 10¹⁷ to 10²¹ per cm³ that give the coefficient the carriers' own sign, and leave the Fermi level within 0.5 eV of the gap.", "Doping only moves the Fermi level in the static crystal's bands, which is crude at 10²¹ per cm³. Phonon drag and polarons are left out, and whether the crystal can be so doped or so heated isn't calculated.", "The remaining notes are on the crystal's structure and ground state.", "The gap in r²SCAN is typically 20 to 30% too narrow, by our tests."], "values": {"net_doping_per_cm3": [1e+18, 1e+19, 1e+20, 1e+21], "seebeck_coefficient_microvolt_per_K": {"300 K": [-432, -239, -85, -22], "600 K": [-524, -328, -149, -42], "900 K": [-580, -382, -195, -59]}, "seebeck_coefficient_with_scattering_by_density_of_states_microvolt_per_K": {"300 K": [-378, -190, -52, -4], "600 K": [-469, -274, -101, -7], "900 K": [-521, -324, -140, -12]}, "seebeck_coefficient_by_axis_microvolt_per_K": {"a": {"300 K": [-430, -237, -83, -23], "600 K": [-522, -325, -146, -46], "900 K": [-578, -381, -194, -68]}, "b": {"300 K": [-432, -239, -85, -20], "600 K": [-524, -328, -149, -37], "900 K": [-579, -382, -194, -51]}, "c": {"300 K": [-432, -240, -86, -24], "600 K": [-526, -330, -151, -47], "900 K": [-583, -386, -199, -68]}}, "conductivity_over_relaxation_time_1e18_per_ohm_m_s": {"300 K": [0.047, 0.47, 4.4, 30], "600 K": [0.044, 0.44, 4.2, 30], "900 K": [0.041, 0.41, 3.9, 28]}, "conductivity_over_relaxation_time_by_axis_1e18_per_ohm_m_s": {"a": {"300 K": [0.031, 0.3, 2.8, 19], "600 K": [0.028, 0.28, 2.6, 18], "900 K": [0.026, 0.26, 2.4, 18]}, "b": {"300 K": [0.076, 0.76, 7.1, 48], "600 K": [0.071, 0.71, 6.7, 46], "900 K": [0.066, 0.66, 6.3, 44]}, "c": {"300 K": [0.035, 0.35, 3.3, 24], "600 K": [0.033, 0.33, 3.2, 24], "900 K": [0.031, 0.31, 3.0, 23]}}, "fermi_level_above_the_conduction_band_bottom_eV": {"300 K": [-0.06, 0.0, 0.12, 0.46], "600 K": [-0.19, -0.06, 0.1, 0.45], "900 K": [-0.33, -0.15, 0.06, 0.44]}, "conductivity_mass_in_electron_masses": {"300 K": [0.59, 0.6, 0.64, 0.93], "600 K": [0.64, 0.64, 0.68, 0.95], "900 K": [0.69, 0.69, 0.72, 1.0]}, "seebeck_mass_in_electron_masses": {"300 K": [0.62, 0.62, 0.64, 0.72], "600 K": [0.63, 0.64, 0.65, 0.7], "900 K": [0.65, 0.65, 0.66, 0.67]}, "highest_power_factor_over_relaxation_time_1e10_W_per_m_K2_s": {"300 K": 3.4, "600 K": 9.3, "900 K": 16}, "doping_at_that_power_factor_per_cm3": {"300 K": 4e+19, "600 K": 1e+20, "900 K": 2e+20}, "seebeck_coefficient_at_that_power_factor_microvolt_per_K": {"300 K": -137, "600 K": -136, "900 K": -144}, "gap_of_these_bands_eV": 3.4}, "structure": {"cell": {"a": 5.903, "b": 15.39, "c": 6.053}, "sites": [["Ba", "8h", 0, 0.1185, 0.5038], ["Sc", "4a", 0, 0, 0], ["Ga", "4e", 0, 0.25, 0.0629], ["O", "4c", 0.25, 0.25, 0.25], ["O", "8g", 0.25, 0.0099, 0.25], ["O", "8h", 0, 0.1426, 0.9369]], "relaxed_in": "r²SCAN", "starting_structure": "a guess, made by putting other elements into another crystal's structure, and relaxing or resizing it with learned potentials"}, "ground_state": {"method": "r²SCAN", "program": "dft", "energy_above_hull_meV_per_atom": 11, "magnetic_order": "none"}, "notes_on_the_results": {"notes": ["The bands have a gap of 3.40 eV, against a gap of 3.40 eV without spin–orbit coupling.", "Within 0.3 eV of their bottom, the conduction bands have minima at Γ (one valley).", "The remaining notes are on the crystal's structure and ground state.", "The crystal lies 11 meV per atom above another structure of this formula, one from our own calculations in space group Cmcm."]}, "run_times": {"this_property": ["r²SCAN+SOC single point with band energies, 3 runs (18 atoms, 32 k-points): from 21 s (bands at 48 k-points) to 31 s (bands at 80 k-points) on 16 vCPUs (Intel Xeon), summing to 81 s.", "BoltzTraP2, band interpolation and Boltzmann transport (18 atoms, 13 bands, 132 irreducible k-points): 4 s on 4 vCPUs (AMD EPYC).", "BoltzTraP2, band interpolation and search for valleys (18 atoms, 13 bands, 132 irreducible k-points): 2 s on 4 vCPUs (AMD EPYC).", "Together these used 22 vCPU-minutes."]}}